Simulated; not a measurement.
{"formula": "Li3LaCe2S6", "space_group": "C2/m", "property": "orbital make-up of the electronic states", "method": {"name": "r²SCAN, with Löwdin's projections of the states", "program": "our DFT code", "known_error": "In our tests on 61 crystals, our DFT code and VASP agreed within 0.05 eV on a centre and 1 point on a share nine times in ten, but another choice of orbitals often changes a share by 10 to 60% of itself, and typically moves a centre by 0.1 eV, or by 0.3 for an early metal's d and 0.7 for a metal's p."}, "notes": ["Our DFT code projects the states on free atoms' orbitals, made orthogonal by Löwdin's method, and our own script averages over energy, so counts and shares are approximate.", "A shell's centre is the mean energy of the middle 80% of its filled states, over all its element's atoms, and its marks are the means around their 10% and 90% points. Its count includes its share of the bonds, so a formally empty shell has one too.", "The shares of the highest filled and the lowest empty state are means over any states that are degenerate with them. Those within 0.3 eV can differ, since a flatter band nearby can outweigh that state.", "The rest of the states lies in shells that aren't named, such as most elements' outer s, or in no orbital, as between the atoms. Most metals' empty p shells aren't projected on, so their neighbours' counts and shares take in part of that weight.", "The d shells of La and Ce are wide enough to take in part of the neighbours' states, so their weight in the filled states can be too high.", "The f shell of La is empty in the free atom, so its count is mixed in from other states, and its weight in the filled states depends much on the projection.", "These states are calculated without spin–orbit coupling, which would split Ce 4f.", "The remaining notes are on the crystal's structure and ground state.", "r²SCAN leaves the 4f electron of trivalent Ce at the Fermi level, which can make an insulator a metal. A partly filled 4f shell has several states in r²SCAN, and a calculation can end in one that is up to 0.1 eV per atom above the lowest.", "Beside the open 4f shell of trivalent Ce, Eu or Yb, the gap in r²SCAN usually opens at the 4f levels, and was 4 to 8 times too narrow in our tests on five oxides.", "r²SCAN can choose the wrong magnetic order, or give one to a crystal that really has none."], "caution": "The crystal's structure or ground state is in some doubt; see the notes after the results.", "values": {"filled_shells": {"La 5d": {"electrons_per_atom": 1.7, "centre_eV": null, "lower_mark_eV": null, "upper_mark_eV": -2.7}, "La 4f": {"electrons_per_atom": 0.2, "centre_eV": -2.7, "lower_mark_eV": -3.8, "upper_mark_eV": -2.2}, "Ce 5d": {"electrons_per_atom": 1.7, "centre_eV": null, "lower_mark_eV": null, "upper_mark_eV": -2.7}, "Ce 4f": {"electrons_per_atom": 1.2, "centre_eV": -0.36, "lower_mark_eV": -2.6, "upper_mark_eV": 0.0}, "S 3p": {"electrons_per_atom": 4.8, "centre_eV": -3.24, "lower_mark_eV": -4.3, "upper_mark_eV": -2.3}}, "shares_within_0.3_eV_of_the_valence_band_top_percent": {"Ce 4f": 98}, "shares_within_0.3_eV_of_the_conduction_band_bottom_percent": {"Ce 4f": 69, "Ce 5d": 15, "La 5d": 9, "S 3p": 3, "La 4f": 1, "the rest": 3}, "shares_of_the_highest_filled_state_percent": {"Ce 4f": 100}, "shares_of_the_lowest_empty_state_percent": {"Ce 5d": 55, "La 5d": 28, "S 3p": 9, "the rest": 8}, "other_spins_edge_below_the_valence_band_top_eV": 1.92, "other_spins_edge_above_the_conduction_band_bottom_eV": 0.13, "top_and_bottom_have_opposite_spins": false}, "structure": {"cell": {"a": 7.139, "b": 12.377, "c": 6.638, "beta": 110.92}, "sites": [["Li", "2a", 0, 0, 0], ["Li", "4g", 0, 0.3281, 0], ["La", "2d", 0, 0.5, 0.5], ["Ce", "4h", 0, 0.1663, 0.5], ["S", "4i", 0.2483, 0, 0.7562], ["S", "8j", 0.2468, 0.1684, 0.2442]], "relaxed_in": "r²SCAN", "starting_structure": "a calculated one from the Alexandria database"}, "ground_state": {"method": "r²SCAN", "program": "our DFT code", "energy_above_hull_meV_per_atom": 48, "magnetic_order": "ferromagnetic", "kind_of_order_is_decided_in_this_method": false}, "notes_on_the_results": {"notes": ["Part of La 5d lies far down, among the s bands, which pull its lower mark down to −12.7 eV, and can pull its centre too, which comes out at −4.54 eV, so neither is given as a value.", "Part of Ce 5d lies far down, among the s bands, which pull its lower mark down to −12.7 eV, and can pull its centre too, which comes out at −4.55 eV, so neither is given as a value.", "Energies are from the valence-band top, and states are counted down to −12 eV, or −17 for La 5d, Ce 5d and S 3p. A shell may have gaps between its marks, so its centre is a mean and needn't be a level. Weight in a distant band can pull a mark far out, and the centre too.", "The remaining notes are on the crystal's structure and ground state.", "The magnetic order is undecided, since the lowest states are too close to rank with confidence.", "The gap depends on the order: in r²SCAN and on the same k-points, another state, with opposed spins and no net moment, has a gap that is 0.11 eV wider."]}, "run_times": {"this_property": ["Our DFT code, r²SCAN single point with density of states (12 atoms, 5×5×5 k-mesh, 900-point k-mesh for the density of states, spin-polarised): 64 s on 16 vCPUs (Intel Xeon)."]}}